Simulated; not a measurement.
{"formula": "Pb2O(SeO4)", "space_group": "C2/m", "property": "infrared spectrum", "method": {"name": "r²SCAN, from the harmonic vibrations at Γ and the Born charges", "program": "dft", "known_error": "In our tests of r²SCAN on 200 measured infrared and Raman lines of 41 crystals, half of the frequencies were within 1.6% and nine in ten within 7%, soft ones worst, but no intensity was compared with a measurement."}, "notes": ["By symmetry, the optical modes are 14Ag + 10Bg, seen in Raman spectra alone; and 8Au + 13Bu, seen in infrared spectra alone.", "Only a few kinds of bond are examined in naming a mode's motion, so it may also stretch others.", "The lines are at their harmonic, transverse frequencies. Stability away from Γ wasn't calculated. Intensities are areas, averaged over directions and for a mole of the formula as it's written. A relative one has the largest as 100, and is null where symmetry forbids the line. Brackets give the direction of the field that is absorbed. Only the main shares of the kinetic energy are given.", "The values leave out spin–orbit coupling.", "The remaining notes are on the crystal's structure and ground state.", "The gap in r²SCAN is typically 20 to 30% too narrow, by our tests."], "structure": {"cell": {"a": 14.093, "b": 5.75, "c": 7.21, "beta": 114.62}, "sites": [["Pb", "4i", 0.0186, 0, 0.2633], ["Pb", "4i", 0.3579, 0, 0.8894], ["Se", "4i", 0.3325, 0, 0.3405], ["O", "4g", 0, 0.2465, 0], ["O", "4i", 0.2091, 0, 0.3058], ["O", "4i", 0.4092, 0, 0.5871], ["O", "8j", 0.1458, 0.2686, 0.7718]], "relaxed_in": "r²SCAN", "starting_structure": "a calculated one from the Open Quantum Materials Database"}, "values": {"infrared_active_lines": 21, "strongest_line_cm-1": 829, "its_intensity_km_per_mol": 936, "total_intensity_km_per_mol": 5104, "highest_polar_longitudinal_frequency_cm-1": 891, "lines": [{"frequency_cm-1": 41, "symmetry": "Ag", "relative_intensity": null, "raman_active": true, "kinetic_energy": "Pb 90%"}, {"frequency_cm-1": 43, "symmetry": "Au (∥ b)", "relative_intensity": 17, "raman_active": false, "kinetic_energy": "O 44%, Se 33%, Pb 23%", "motion": "shifts SeO₄ groups"}, {"frequency_cm-1": 49, "symmetry": "Bg", "relative_intensity": null, "raman_active": true, "kinetic_energy": "Pb 65%, O 35%"}, {"frequency_cm-1": 57, "symmetry": "Bg", "relative_intensity": null, "raman_active": true, "kinetic_energy": "Pb 67%, Se 18%, O 15%"}, {"frequency_cm-1": 64, "symmetry": "Ag", "relative_intensity": null, "raman_active": true, "kinetic_energy": "Pb 53%, Se 25%, O 22%"}, {"frequency_cm-1": 66, "symmetry": "Bu (⊥ b)", "relative_intensity": 5, "raman_active": false, "kinetic_energy": "Pb 77%"}, {"frequency_cm-1": 71, "symmetry": "Bu (⊥ b)", "relative_intensity": 3, "raman_active": false, "kinetic_energy": "Pb 84%"}, {"frequency_cm-1": 76, "symmetry": "Bg", "relative_intensity": null, "raman_active": true, "kinetic_energy": "O 57%, Pb 22%, Se 21%"}, {"frequency_cm-1": 77, "symmetry": "Au (∥ b)", "relative_intensity": 0, "raman_active": false, "kinetic_energy": "O 90%", "motion": "turns SeO₄ groups"}, {"frequency_cm-1": 80, "symmetry": "Ag", "relative_intensity": null, "raman_active": true, "kinetic_energy": "Pb 44%, O 37%, Se 20%"}, {"frequency_cm-1": 80, "symmetry": "Bu (⊥ b)", "relative_intensity": 11, "raman_active": false, "kinetic_energy": "O 41%, Pb 34%, Se 25%"}, {"frequency_cm-1": 84, "symmetry": "Bg", "relative_intensity": null, "raman_active": true, "kinetic_energy": "O 45%, Pb 40%, Se 16%"}, {"frequency_cm-1": 97, "symmetry": "Ag", "relative_intensity": null, "raman_active": true, "kinetic_energy": "Pb 72%, O 16%"}, {"frequency_cm-1": 98, "symmetry": "Bu (⊥ b)", "relative_intensity": 23, "raman_active": false, "kinetic_energy": "Pb 45%, O 28%, Se 27%"}, {"frequency_cm-1": 101, "symmetry": "Au (∥ b)", "relative_intensity": 0, "raman_active": false, "kinetic_energy": "O 72%, Pb 28%", "motion": "turns SeO₄ groups"}, {"frequency_cm-1": 110, "symmetry": "Ag", "relative_intensity": null, "raman_active": true, "kinetic_energy": "Se 36%, O 33%, Pb 30%", "motion": "shifts SeO₄ groups"}, {"frequency_cm-1": 113, "symmetry": "Bg", "relative_intensity": null, "raman_active": true, "kinetic_energy": "O 94%", "motion": "turns SeO₄ groups"}, {"frequency_cm-1": 122, "symmetry": "Au (∥ b)", "relative_intensity": 0, "raman_active": false, "kinetic_energy": "Pb 69%, O 30%"}, {"frequency_cm-1": 123, "symmetry": "Bu (⊥ b)", "relative_intensity": 5, "raman_active": false, "kinetic_energy": "O 87%", "motion": "turns SeO₄ groups"}, {"frequency_cm-1": 128, "symmetry": "Ag", "relative_intensity": null, "raman_active": true, "kinetic_energy": "O 79%", "motion": "turns SeO₄ groups"}, {"frequency_cm-1": 148, "symmetry": "Ag", "relative_intensity": null, "raman_active": true, "kinetic_energy": "Pb 97%"}, {"frequency_cm-1": 279, "symmetry": "Bg", "relative_intensity": null, "raman_active": true, "kinetic_energy": "O 100%", "motion": "stretches Pb–O"}, {"frequency_cm-1": 303, "symmetry": "Au (∥ b)", "relative_intensity": 74, "raman_active": false, "kinetic_energy": "O 97%", "motion": "stretches Pb–O"}, {"frequency_cm-1": 307, "symmetry": "Bu (⊥ b)", "relative_intensity": 21, "raman_active": false, "kinetic_energy": "O 98%", "motion": "bends SeO₄ groups"}, {"frequency_cm-1": 310, "symmetry": "Au (∥ b)", "relative_intensity": 8, "raman_active": false, "kinetic_energy": "O 99%", "motion": "bends SeO₄ groups"}, {"frequency_cm-1": 319, "symmetry": "Bg", "relative_intensity": null, "raman_active": true, "kinetic_energy": "O 100%", "motion": "bends SeO₄ groups"}, {"frequency_cm-1": 328, "symmetry": "Ag", "relative_intensity": null, "raman_active": true, "kinetic_energy": "O 98%", "motion": "bends SeO₄ groups"}, {"frequency_cm-1": 342, "symmetry": "Bg", "relative_intensity": null, "raman_active": true, "kinetic_energy": "O 98%", "motion": "stretches Pb–O"}, {"frequency_cm-1": 368, "symmetry": "Bu (⊥ b)", "relative_intensity": 45, "raman_active": false, "kinetic_energy": "O 74%, Se 25%", "motion": "bends SeO₄ groups"}, {"frequency_cm-1": 377, "symmetry": "Au (∥ b)", "relative_intensity": 11, "raman_active": false, "kinetic_energy": "O 75%, Se 25%", "motion": "bends SeO₄ groups"}, {"frequency_cm-1": 385, "symmetry": "Ag", "relative_intensity": null, "raman_active": true, "kinetic_energy": "O 71%, Se 28%", "motion": "bends SeO₄ groups"}, {"frequency_cm-1": 386, "symmetry": "Bg", "relative_intensity": null, "raman_active": true, "kinetic_energy": "O 78%, Se 22%", "motion": "bends SeO₄ groups"}, {"frequency_cm-1": 387, "symmetry": "Bu (⊥ b)", "relative_intensity": 38, "raman_active": false, "kinetic_energy": "O 77%, Se 22%", "motion": "bends SeO₄ groups"}, {"frequency_cm-1": 397, "symmetry": "Bu (⊥ b)", "relative_intensity": 22, "raman_active": false, "kinetic_energy": "O 94%", "motion": "stretches Pb–O"}, {"frequency_cm-1": 410, "symmetry": "Bu (⊥ b)", "relative_intensity": 17, "raman_active": false, "kinetic_energy": "O 93%", "motion": "stretches Pb–O"}, {"frequency_cm-1": 414, "symmetry": "Ag", "relative_intensity": null, "raman_active": true, "kinetic_energy": "O 83%, Se 17%", "motion": "bends SeO₄ groups"}, {"frequency_cm-1": 483, "symmetry": "Ag", "relative_intensity": null, "raman_active": true, "kinetic_energy": "O 97%", "motion": "stretches Pb–O"}, {"frequency_cm-1": 823, "symmetry": "Ag", "relative_intensity": null, "raman_active": true, "kinetic_energy": "O 88%", "motion": "stretches Se–O"}, {"frequency_cm-1": 825, "symmetry": "Au (∥ b)", "relative_intensity": 59, "raman_active": false, "kinetic_energy": "O 79%, Se 21%", "motion": "stretches Se–O antisymmetrically"}, {"frequency_cm-1": 827, "symmetry": "Bu (⊥ b)", "relative_intensity": 17, "raman_active": false, "kinetic_energy": "O 96%", "motion": "stretches Se–O"}, {"frequency_cm-1": 829, "symmetry": "Bg", "relative_intensity": null, "raman_active": true, "kinetic_energy": "O 78%, Se 22%", "motion": "stretches Se–O antisymmetrically"}, {"frequency_cm-1": 829, "symmetry": "Bu (⊥ b)", "relative_intensity": 100, "raman_active": false, "kinetic_energy": "O 79%, Se 21%", "motion": "stretches Se–O antisymmetrically"}, {"frequency_cm-1": 830, "symmetry": "Ag", "relative_intensity": null, "raman_active": true, "kinetic_energy": "O 79%, Se 21%", "motion": "stretches Se–O antisymmetrically"}, {"frequency_cm-1": 837, "symmetry": "Ag", "relative_intensity": null, "raman_active": true, "kinetic_energy": "O 89%", "motion": "stretches Se–O"}, {"frequency_cm-1": 844, "symmetry": "Bu (⊥ b)", "relative_intensity": 68, "raman_active": false, "kinetic_energy": "O 82%, Se 18%", "motion": "stretches Se–O antisymmetrically"}]}, "ground_state": {"method": "r²SCAN", "program": "dft", "energy_above_hull_meV_per_atom": 0, "magnetic_order": "none"}, "notes_on_the_results": {"notes": ["The Born charges, as means over directions and each element's atoms, are 3.13 for Pb, 3.84 for Se and −2.02 for O. A line's dipole needn't follow from the mean Born charges, since their principal values run from −3.18 to −1.12 for O."]}, "run_times": {"this_property": ["r²SCAN DFPT Γ-point phonons, permittivity and Born charges with their ground state (16 atoms, 48 k-points, further k-points of its own for the field's response): 43 s on 16 vCPUs (AMD EPYC).", "r²SCAN DFPT Γ-point phonons with their ground state (16 atoms, 135 k-points): 5 s on one H100 GPU.", "Together these used 11 vCPU-minutes and 5 s of an H100."]}}